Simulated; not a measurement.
{"formula": "Cd12Ge17B8O58", "space_group": "P-4", "property": "the gap and the moments in a hybrid functional", "method": {"name": "a hybrid functional, starting from the crystal as relaxed in r²SCAN", "program": "dft", "settings": {"hybrid": "r2SCANh"}, "run_in": "r²SCANh", "as_run": ["The DFT code calculated the crystal as relaxed in r²SCAN, with no atom moved, in r²SCANh, which has 10% exact exchange at every range, with the rest of exchange and correlation from r²SCAN."], "in_general": "Bands and any moments are made self-consistent in the hybrid from the ground state's magnetic order, with atoms held and without spin–orbit coupling. The less a crystal screens, the more exact exchange it needs. In our tests against 125 nonmagnetic solids' measured gaps, HSE06 was mostly nearer where PBE0 gave under 5 eV, which averaged 0.5 too wide. PBE0 was nearer above. Beyond 6.5 eV both fell short. The DFT code gives the levels and the moments, and our own scripts find the band edges among them."}, "notes": ["The DFT code calculated the crystal as relaxed in r²SCAN, with no atom moved, in r²SCANh, which has 10% exact exchange at every range, with the rest of exchange and correlation from r²SCAN."], "structure": {"cell": {"a": 14.967, "c": 4.707}, "sites": [["Cd", "4h", 0.0108, 0.3244, 0.4862], ["Cd", "4h", 0.1067, 0.8536, 0.4889], ["Cd", "4h", 0.2459, 0.6387, 0.4981], ["Ge", "1a", 0, 0, 0], ["Ge", "4h", 0.1042, 0.514, 0.9999], ["Ge", "4h", 0.1916, 0.2832, 0.0001], ["Ge", "4h", 0.2166, 0.4228, 0.4982], ["Ge", "4h", 0.3553, 0.463, 0.9926], ["B", "4h", 0.0272, 0.185, 0.9605], ["B", "4h", 0.1185, 0.708, 0.9735], ["O", "2g", 0, 0.5, 0.1769], ["O", "4h", 0.0219, 0.0952, 0.7983], ["O", "4h", 0.0343, 0.1784, 0.2562], ["O", "4h", 0.0506, 0.7666, 0.848], ["O", "4h", 0.1019, 0.6183, 0.8302], ["O", "4h", 0.1066, 0.2278, 0.8145], ["O", "4h", 0.1128, 0.433, 0.731], ["O", "4h", 0.1216, 0.7068, 0.273], ["O", "4h", 0.1429, 0.3493, 0.2668], ["O", "4h", 0.1859, 0.52, 0.2682], ["O", "4h", 0.2053, 0.7382, 0.835], ["O", "4h", 0.2568, 0.3291, 0.7271], ["O", "4h", 0.2813, 0.5033, 0.7277], ["O", "4h", 0.3127, 0.3943, 0.2622], ["O", "4h", 0.3993, 0.5585, 0.1639]], "relaxed_in": "r²SCAN", "starting_structure": "a measured one from the Crystallography Open Database"}, "values": {"band_gap_by_r²SCANh_in_eV": 3.57}, "notes_on_the_results": {"notes": ["Band gap (r²SCANh): 3.57 eV, indirect, from Z to Γ. The least direct gap is 3.77 eV, at Γ. r²SCAN's own gap is 2.70 eV, from R to Γ, and its least direct gap is 2.89 eV."]}, "run_times": {"this_calculation": ["r²SCANh single point with band energies (95 atoms, 4 k-points, bands at 4 k-points): 99 s on 32 vCPUs (AMD EPYC)."]}}